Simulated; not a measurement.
{"formula": "HfNi9Al2", "space_group": "P4/mmm", "property": "relaxed structure and formation energy", "method": {"name": "r²SCAN", "program": "dft", "known_error": "On magnetic metals in our tests, it missed measured formation enthalpies by 0.08 eV per atom and volumes by 2% on average. Its competing phases and elements may have used any of our builds. Put on one zero, their energies agreed within 0.13 meV per atom in nine of ten, but about one magnetic run in fifty ended in another state."}, "notes": ["A learned potential took the relaxation's first steps, and DFT finished it. No distortion of lower symmetry was looked for, except any that an order of spins or orbitals brings, so the crystal may be unstable against one.", "The values with spin–orbit coupling rest on a further run, with no atom moved and the spins started along c. All the others leave it out.", "The hull is built from a list of measured and predicted phases of these elements, in the same method. Most of those were relaxed by a learned potential and then loosely by DFT, which in a few left the potential's cell as it was.", "In our tests the cohesive energies of 22 transition metals missed by 0.4 eV per atom on average, and a compound carries its elements' errors in proportion.", "The states at the Fermi level are averaged over about 0.1 eV.", "A label such as Ni1 counts that element's sites, in the structure's order.", "The formation energy is relative to hcp Hf, ferromagnetic fcc Ni and fcc Al.", "Our list of phases has no other structure of this formula, so none was compared.", "r²SCAN can give a metal moments that are too large, or that the real one lacks, and can choose the wrong order."], "caution": "Some of these results are doubtful; see the notes after them.", "values": {"formation_energy_eV_per_atom": -0.441, "energy_above_hull_meV_per_atom": 8, "cohesive_energy_eV_per_atom": 5.06, "band_gap_eV": 0.0, "states_at_fermi_level_per_eV_per_atom": 0.59, "unenhanced_sommerfeld_coefficient_mJ_per_K2_per_mol_of_atoms": 1.38, "density_g_per_cm3": 9.15, "volume_Å3_per_atom": 11.5, "magnetic_order": "ferromagnetic", "kind_of_order_is_decided_in_this_method": false, "net_moment_μB_per_formula_unit": 1.62, "formation_energy_with_spin_orbit_eV_per_atom": -0.443, "band_gap_with_spin_orbit_eV": 0.0, "states_at_fermi_level_with_spin_orbit_per_eV_per_atom": 0.58, "dimensions_of_bonding": 3, "is_polar": false, "nearest_neighbours_Å": {"Ni–Al": 2.48, "Ni–Ni": 2.48, "Hf–Ni": 2.55}, "neighbours": {"Hf": "12 Ni (4 at 2.55 and 8 at 2.61 Å) [cuboctahedron]", "Ni1": "4 Hf at 2.55 Å and 8 Ni at 2.61 Å [cuboctahedron]", "Ni2": "4 Al at 2.48 Å and 8 Ni (4 at 2.48 and 4 at 2.55 Å) [cuboctahedron]", "Ni3": "8 Ni at 2.48 Å and 4 Al at 2.55 Å [cuboctahedron]", "Ni4": "8 Ni (2 at 2.48, 4 at 2.55 and 2 at 2.61 Å), 2 Al at 2.49 Å and 2 Hf at 2.61 Å [cuboctahedron]", "Al": "12 Ni (4 at 2.48, 4 at 2.49 and 4 at 2.55 Å) [cuboctahedron]"}, "shortest_distances_of_other_pairs_Å": {"Al–Al": 3.41, "Hf–Hf": 3.6, "Hf–Al": 3.61}, "lowest_mixture_of_other_formulas": [{"formula": "Ni3Al", "space_group": "Pm-3m", "share_of_atoms": 0.667, "formation_energy_eV_per_atom": -0.424, "structure_is_from": "the Materials Project"}, {"formula": "HfNi3", "space_group": "P6_3/mmc", "share_of_atoms": 0.333, "formation_energy_eV_per_atom": -0.501}], "energy_above_that_mixture_meV_per_atom": 8}, "structure": {"cell": {"a": 3.604, "c": 10.624}, "sites": [["Hf", "1a", 0, 0, 0], ["Ni", "1c", 0.5, 0.5, 0], ["Ni", "2e", 0, 0.5, 0.5], ["Ni", "2h", 0.5, 0.5, 0.339], ["Ni", "4i", 0, 0.5, 0.1783], ["Al", "2g", 0, 0, 0.3395]], "relaxed_in": "r²SCAN", "before_relaxation": {"source": "a calculated one from the Alexandria database", "space_group": "P4/mmm", "cell": {"a": 3.639, "c": 10.745}, "sites": [["Hf", "1a", 0, 0, 0], ["Ni", "1c", 0.5, 0.5, 0], ["Ni", "2e", 0, 0.5, 0.5], ["Ni", "2h", 0.5, 0.5, 0.3386], ["Ni", "4i", 0, 0.5, 0.1775], ["Al", "2g", 0, 0, 0.3393]]}}, "notes_on_the_results": {"notes": ["The relaxed crystal is itself among the listed phases, one from Alexandria.", "The magnetic order is undecided, since the lowest states are too close to rank with confidence."]}, "run_times": {"relaxation_and_ground_state": ["The learned potential PET-OMat, first guess at the structure, which DFT may not use (12 atoms): 8 s on 4 vCPUs (AMD EPYC).", "r²SCAN single point, 9 runs (12 atoms): from 11 s (100 k-points, spin-polarised) to 31 s (324 k-points, spin-polarised, light settings) on 4 vCPUs (AMD EPYC), summing to 2.6 min.", "r²SCAN single point, 10 runs (spin-polarised): from 13 s (12 atoms, 600 k-points) to 69 s (24 atoms, 200 k-points, light settings) on 16 vCPUs (AMD EPYC), summing to 4.0 min.", "r²SCAN relaxation (12 atoms, 300 k-points, spin-polarised, 5 steps): 13 s on 16 vCPUs (AMD EPYC).", "r²SCAN single point, 7 runs (24 atoms, spin-polarised, light settings): from 1.9 min (200 k-points) to 4.0 min (192 k-points) on 16 vCPUs (AMD EPYC), summing to 19 min.", "r²SCAN single point with band energies (12 atoms, 784 k-points, bands at 164 k-points, spin-polarised): 31 s on 16 vCPUs (AMD EPYC).", "r²SCAN single point with density of states (12 atoms, 128 k-points, 1,024-point k-mesh for the density of states, spin-polarised): 16 s on 16 vCPUs (AMD EPYC).", "r²SCAN+SOC single point with density of states (12 atoms, 128 k-points, 1,024-point k-mesh for the density of states): 38 s on 16 vCPUs (AMD EPYC).", "Together these used 6.9 vCPU-hours."]}}